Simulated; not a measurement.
{"formula": "SrCoO3", "space_group": "P6_3/mmc", "property": "refractive index and optical absorption", "method": {"name": "r²SCAN+U by independent particles, moved to HSE06's gap, without excitons, local fields, phonons or spin–orbit coupling", "program": "dft", "known_error": "We have no test on magnets, and in our tests on 54 other crystals with direct gaps over 1.2 eV, it missed the refractive index measured below the gap by 3% on average."}, "notes": ["In a magnet one shift for all transitions is crude, and those within an ion's own shell, which colour many such crystals, are missing.", "The onsets share the error of HSE06's gap. In our tests on 44 magnetic insulators of 3d metals, HSE06 missed the measured gap, mostly an edge of absorption, by 0.7 eV on average, and was usually too wide.", "The remaining notes are on the crystal's structure and ground state.", "In our tests on oxides, the gap in r²SCAN with a U missed measured ones by 0.5 eV on average, and was about as often too wide as too narrow.", "r²SCAN+U can choose the wrong magnetic order, or give one to a crystal that really has none."], "caution": "Some of these results are doubtful; see the notes after them.", "values": {"refractive_index_at_long_wavelengths": 2.37, "electronic_permittivity": 5.6, "refractive_index_at_589_nm": 2.56, "refractive_index_at_589_nm_by_polarisation": {"across c": 2.42, "along c": 2.82}, "birefringence_at_long_wavelengths": 0.308, "birefringence_at_589_nm": 0.404, "abbe_number": null, "onset_of_direct_absorption_at_1_per_μm_eV": 2.72, "onset_above_band_gap_eV": 0.12, "onset_of_direct_absorption_at_10_per_μm_eV": 2.91, "direct_absorption_at_589_nm_per_μm": 0, "efficiency_of_an_ideal_solar_cell_0.5_μm_thick_by_direct_absorption_percent": 8.3}, "structure": {"cell": {"a": 5.402, "c": 4.71}, "sites": [["Sr", "2c", "1/3", "2/3", 0.25], ["Co", "2a", 0, 0, 0], ["O", "6h", 0.8451, 0.6902, 0.25]], "relaxed_in": "r²SCAN+U (U = 2.3 eV on Co)", "starting_structure": "a guess, made by putting other elements into another crystal's structure, and relaxing or resizing it with learned potentials"}, "ground_state": {"method": "r²SCAN+U", "program": "dft", "energy_above_hull_meV_per_atom": 18, "magnetic_order": "ferromagnetic", "kind_of_order_is_decided_in_this_method": false}, "notes_on_the_results": {"notes": ["Every transition is moved up by 1.19 eV, which makes the least direct gap 2.61 eV, as in HSE06. That is also its band gap, to within 0.02 eV.", "The transition across r²SCAN+U's least direct gap, at M, is forbidden or nearly so: its Kane energy 2|p|²/m is under 0.01 eV. The first transition at that point whose mean Kane energy is 1 eV or more lies 1.40 eV higher.", "Some polarisation reaches 1 per μm at 2.63 eV, and at 2.86 eV all of them do, a spread of 0.23 eV. By axis, it is first reached at 2.66 eV across c and 2.86 eV along c. In between, the strongest absorption falls back to 1.9 per μm, at 2.80 eV.", "Up to 10 eV, the mean ε₂, smoothed by 0.1 eV, has peaks of 2.8 at 3.1 eV, 9.0 at 4.1 eV and 7.3 at 5.4 eV.", "The mean index rises by 0.2231 from 656 to 486 nm, for an Abbe number of 7.0, which doesn't count, since the crystal absorbs at or near those wavelengths.", "Sunlight (AM1.5G) offers 5.0 mA/cm² above the band gap of 2.60 eV, of which a film 500 nm thick on a mirror, with no reflection at its front, absorbs 3.9. With only the radiative loss of a perfect absorber with that gap, a film's efficiency would be 8.3%.", "The order of its spins splits polarisations that the given structure makes alike, so the spread of the onsets is unsure, and the birefringence may owe something to that order.", "The remaining notes are on the crystal's structure and ground state.", "Another structure of this formula, one built by analogy with a form of BaSr₃Co₄O₁₂, in space group Pnma, lies 15 meV per atom below the crystal.", "The magnetic order is undecided, since the lowest states are too close to rank with confidence.", "The gap depends on the order: in r²SCAN+U and on the same k-points, another state, with opposed spins and no net moment, has a gap that is 0.09 eV wider."]}, "run_times": {"this_property": ["HSE06 single point with band energies (10 atoms, 64 k-points, bands at 4 k-points, spin-polarised): 41 s on 16 vCPUs (AMD EPYC).", "r²SCAN+U single point with independent-particle optics (10 atoms, 384 k-points, 192-point k-mesh for the optics, 94 bands, k·p interpolation between the k-points, spin-polarised): 68 s on 4 vCPUs (AMD EPYC).", "r²SCAN+U single point with independent-particle optics (10 atoms, 384 k-points, 1 k-point for the optics, 34 empty bands, spin-polarised): 54 s on 4 vCPUs (AMD EPYC).", "Together these used 19 vCPU-minutes."]}}